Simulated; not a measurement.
{"formula": "BaCuBiSb", "space_group": "P4/nmm", "property": "plasma frequency and Fermi velocity", "method": {"name": "r²SCAN+rVV10", "program": "The DFT code and BoltzTraP2 26.3.1", "known_error": "In our tests on 28 metals, its plasma frequencies missed the measured ones by 13% in the median and were mostly too high, most of all in the magnets Fe and FeSn, at 1.7 and 2.6 times the measured."}, "notes": ["The sums over the Fermi surface are at 300 K, without spin–orbit coupling. The plasma frequency is Drude's, unscreened. All electrons are taken to have one mean free path λ, which isn't calculated. Correlations that make electrons heavier are left out."], "caution": "Some of these results are doubtful; see the notes after them.", "structure": {"origin_choice": 2, "cell": {"a": 4.555, "c": 11.393}, "sites": [["Ba", "2c", 0.25, 0.25, 0.2387], ["Cu", "2a", 0.75, 0.25, 0], ["Bi", "2b", 0.75, 0.25, 0.5], ["Sb", "2c", 0.25, 0.25, 0.8847]], "relaxed_in": "r²SCAN+rVV10", "starting_structure": "a calculated one from the Alexandria database"}, "values": {"plasma_frequency_eV": 4.84, "rms_fermi_velocity_1e5_m_per_s": 7.13, "resistivity_times_mean_free_path_1e-16_ohm_m2": 17.7, "lowest_plasma_frequency_eV": 1.16, "highest_plasma_frequency_eV": 5.86, "resistivity_times_mean_free_path_along_best_axis_1e-16_ohm_m2": 12.3, "resistivity_times_mean_free_path_along_worst_axis_1e-16_ohm_m2": 167}, "ground_state": {"method": "r²SCAN+rVV10", "program": "dft", "energy_above_hull_meV_per_atom": 39, "magnetic_order": "none"}, "notes_on_the_results": {"notes": ["The plasma frequency is 5.86 eV in the ab plane and 1.16 along c, with a root mean square of 4.84. On their own k-mesh, these sums have 0.52 states per eV and atom at the Fermi level.", "The resistivity times λ is 12.3 × 10⁻¹⁶ Ω m² in the ab plane and 167 along c, with a harmonic mean of 17.7.", "These figures aren't quite converged: between the two densest k-meshes that were used, the lowest, the middle and the highest plasma frequency differ by 0.00, 0.29 and 0.29 eV, and their root mean square by 5%.", "A check of the slopes at some points suggests that the interpolation makes the plasma frequency about 3% too low."]}, "run_times": {"this_property": ["r²SCAN+rVV10 single point with band energies (8 atoms, 196 k-points, bands at 40 k-points): 22 s on 4 vCPUs (AMD EPYC).", "r²SCAN+rVV10 single point with band energies, 20 runs (8 atoms, 196 k-points): from 11 s (bands at 93 k-points) to 43 s (bands at 1,543 k-points) on 16 vCPUs (AMD EPYC), summing to 9.3 min.", "BoltzTraP2, band interpolation and Boltzmann transport, 5 runs (8 atoms): from 4 s (5 bands, 40 irreducible k-points) to 18 s (6 bands, 1,440 irreducible k-points) on 4 vCPUs (AMD EPYC), summing to 42 s.", "BoltzTraP2, band interpolation and Boltzmann transport, 2 runs (8 atoms, 6 bands): 71 s (3,927 irreducible k-points) and 10 min (10,800 irreducible k-points) on 32 vCPUs (AMD EPYC).", "Together these used 8.8 vCPU-hours."]}}